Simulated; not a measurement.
{"formula": "Ba6AgAu3", "space_group": "P2_1/m", "property": "electric field gradients and quadrupole couplings", "method": {"name": "r²SCAN", "program": "dft", "known_error": "In our tests on 74 crystals, 83 quadrupole couplings of various elements lay typically 10% from the measured ones, and within 25% four times in five, though small ones can be far off."}, "notes": ["Spin–orbit coupling is left out, which can move the gradients at and beside Au. In our tests it moved some heavy elements' by next to nothing, and Bi's in Bi₂Se₃ by over half."], "caution": "Some of these results are doubtful; see the notes after them.", "values": {"sites": null}, "structure": {"cell": {"a": 13.596, "b": 4.773, "c": 13.834, "beta": 109.12}, "sites": [["Ba", "2e", 0.0359, 0.25, 0.3926], ["Ba", "2e", 0.1038, 0.25, 0.9393], ["Ba", "2e", 0.3843, 0.25, 0.5417], ["Ba", "2e", 0.5731, 0.25, 0.9041], ["Ba", "2e", 0.7077, 0.25, 0.2434], ["Ba", "2e", 0.7669, 0.25, 0.7303], ["Ag", "2e", 0.4475, 0.25, 0.3011], ["Au", "2e", 0.0639, 0.25, 0.1664], ["Au", "2e", 0.3415, 0.25, 0.9242], ["Au", "2e", 0.8033, 0.25, 0.4985]], "relaxed_in": "r²SCAN", "starting_structure": "a calculated one from the Alexandria database"}, "ground_state": {"method": "r²SCAN", "program": "dft", "energy_above_hull_meV_per_atom": 24, "magnetic_order": "none"}, "notes_on_the_results": {"notes": ["The gradients are for atoms at rest. Vzz is the tensor's principal value of largest size, in 10²¹ V/m², and η its asymmetry. C_Q is the size of eQVzz/h, for ¹⁹⁷Au, which has spin 3/2 and Q = +547 mb (Stone, IAEA, INDC(NDS)-0833, 2021). A site's number counts its element's sites in the structure's order. None is given as a value, since a gradient at Au didn't settle.", "The gradient at Au1 didn't settle, since its Vzz of about −0.40 changes by 0.13 on a coarser mesh of k-points.", "At Au2, Vzz = −3.75 at 71° to its shortest bond (to Ba) and η = 0.49, so ¹⁹⁷Au has C_Q = 49.6 MHz and its NQR line at 25.8 MHz.", "At Au3, Vzz = −9.06 at 79° to its shortest bond (to Ba) and η = 0.43, so ¹⁹⁷Au has C_Q = 120 MHz and its NQR line at 61.7 MHz.", "By Löwdin's projections, Au2's d orbitals hold 9.69 electrons, and dxy + dx²−y² − (dxz + dyz)/2 − dz² is 0.00, with z along the axis of Vzz; Au3's d orbitals hold 9.70 electrons, and dxy + dx²−y² − (dxz + dyz)/2 − dz² is −0.01, with z along the axis of Vzz. These counts move charge from anions to cations, so they compare only between sites with like neighbours, and to about 0.03 electron. A positive imbalance makes Vzz more positive, but uneven p orbitals, which aren't counted, often outweigh it.", "Vzz at other sites: Ba1 +2.07, Ba2 −2.40, Ba3 +5.75, Ba4 +4.43, Ba5 +6.14, Ba6 +5.21, Ag −4.04.", "At another element's site that isn't called unsure, a coarser mesh of k-points may change the gradient by up to a quarter, or by 0.04 × 10²¹ V/m² where it is small."]}, "run_times": {"this_property": ["r²SCAN single point with electric field gradients, 2 runs (20 atoms, 800 eV cutoff): 1.8 min (120 k-points) and 4.5 min (224 k-points) on 16 vCPUs (Intel Xeon).", "r²SCAN single point (20 atoms, 120 k-points): 1.9 min on 16 vCPUs (Intel Xeon).", "Together these used 2.2 vCPU-hours."]}}